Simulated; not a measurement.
{"material": "amorphous Sn₇₄In₁₅Zn₁₁ oxide", "nominal_atomic_percent": {"In": 5.33, "O": 64.48, "Sn": 26.29, "Zn": 3.91}, "how_its_cells_were_made": "The learned potential PET-MAD-S 1.6 cooled 6 melts of about 100 atoms (starting temperature 3400 to 3800 K) at 75 to 250 K/ps, with its pressure corrected to DFT's, to 45% of their starting temperature, and then to 300 K in a few ps. VASP, in r²SCAN+rVV10 without spin, then relaxed each glass's atoms and volume at 0 K. Springs kept the hot anions from pairing. So fast a quench leaves more disorder than a real glass has, and the composition may really crystallise or unmix.", "cell": "Number 1 of 6. One cell's values scatter about the glass's.", "atoms_in_the_cell": {"In": 6, "O": 65, "Sn": 26, "Zn": 4}, "structure": {"method": "A learned potential's quench, last relaxed in r²SCAN+rVV10 by our DFT code.", "cubic_cell_side_angstrom": 10.834, "positions_angstrom": {"In": [[0.31, 1.6, 6.38], [1.76, 7.58, 2.0], [3.22, 10.56, 5.3], [9.77, 8.85, 7.52], [8.95, 4.08, 3.16], [8.28, 4.03, 10.58]], "O": [[10.15, 3.56, 6.75], [6.63, 7.98, 3.43], [2.65, 10.77, 9.4], [9.03, 5.18, 1.37], [1.14, 5.4, 5.4], [3.04, 8.09, 9.17], [9.43, 6.8, 7.04], [10.28, 7.84, 1.11], [9.81, 5.35, 9.44], [9.28, 2.9, 9.1], [7.48, 1.26, 7.9], [6.02, 2.05, 2.53], [0.82, 3.37, 10.65], [8.83, 10.16, 10.44], [6.81, 10.02, 1.31], [1.79, 9.4, 0.86], [0.73, 7.99, 3.79], [0.29, 8.92, 9.17], [9.1, 2.29, 2.1], [10.34, 10.63, 2.08], [5.38, 8.01, 10.67], [3.46, 2.79, 10.5], [5.85, 10.13, 9.3], [3.14, 7.0, 6.8], [7.45, 1.81, 10.71], [4.16, 9.68, 7.23], [7.55, 7.24, 0.74], [3.69, 8.51, 2.14], [9.35, 9.58, 5.6], [10.07, 0.28, 7.72], [6.25, 10.44, 5.73], [6.11, 4.0, 0.59], [7.1, 5.42, 9.5], [4.48, 1.35, 6.05], [1.41, 5.97, 0.85], [7.58, 0.3, 3.7], [10.51, 1.0, 4.45], [1.56, 2.42, 8.25], [0.01, 0.79, 10.39], [1.89, 1.35, 1.56], [7.42, 4.85, 6.76], [2.09, 2.75, 5.54], [8.07, 8.25, 8.84], [4.08, 5.54, 10.29], [6.78, 2.65, 5.58], [1.9, 0.24, 6.78], [3.17, 3.93, 2.14], [9.3, 5.95, 3.97], [4.25, 0.14, 0.65], [5.46, 6.82, 8.05], [7.0, 8.03, 6.3], [4.34, 0.26, 3.63], [4.29, 4.37, 7.14], [6.88, 4.5, 3.61], [1.91, 5.08, 8.92], [5.19, 6.34, 5.14], [4.73, 1.84, 8.52], [3.75, 8.51, 4.86], [2.82, 6.27, 3.62], [8.98, 8.8, 3.27], [5.13, 5.95, 2.01], [1.77, 10.44, 3.74], [4.36, 3.75, 4.34], [0.45, 3.55, 3.25], [0.99, 8.56, 6.49]], "Sn": [[3.61, 5.98, 8.4], [10.73, 9.68, 0.23], [7.57, 0.91, 1.74], [1.86, 1.58, 10.28], [7.57, 9.24, 4.7], [2.25, 4.21, 4.07], [3.34, 2.6, 7.18], [4.08, 9.47, 10.21], [4.98, 7.95, 6.46], [5.92, 1.24, 4.45], [3.07, 10.54, 2.16], [4.74, 7.34, 3.38], [5.89, 4.5, 5.51], [7.17, 8.99, 10.5], [1.91, 7.24, 5.24], [2.51, 4.46, 0.25], [1.95, 9.43, 8.05], [5.9, 6.08, 0.14], [0.2, 3.99, 8.68], [5.7, 0.36, 7.58], [8.67, 7.08, 2.38], [8.98, 0.95, 9.26], [10.62, 9.79, 4.0], [0.18, 1.66, 2.59], [5.25, 3.94, 2.46], [7.59, 6.55, 7.84]], "Zn": [[8.15, 2.99, 7.07], [5.38, 2.28, 10.34], [10.05, 5.51, 5.79], [10.51, 6.25, 0.05]]}}, "density": {"method": "The volume that VASP's r²SCAN+rVV10 gave after the learned potential's quench.", "known_error": "It was 4% from the measured density (root mean square) in 45 oxide glasses and dense films.", "g_per_cm3": 6.63}, "thermal_conductivity": {"method": "Calculated by the harmonic theory of Allen and Feldman, in r²SCAN+rVV10 without spin, by our plane-wave PAW DFT code. That relaxed the cell's atoms again at its volume, to 0.003 eV/Å, and found its force constants by perturbation theory, at 500 eV and Γ. They were interpolated to 4×4×4 wavevectors, with the long-ranged forces of the Born charges. A mode's diffusivity sums its couplings to the others by the heat flux, and we gave that sum's delta function a Gaussian's standard deviation of 1 meV, which is four spacings of the lower half of the modes. The modes have Bose–Einstein statistics, and the structure is frozen at every temperature. Anharmonicity, the long free paths of sound waves, any electrons' heat and a film's interfaces are left out.", "known_error": "It usually reads low, and it failed its check on films. For about 55 bulk oxide glasses at room temperature, it gave a median 0.8 of the measured value, and 0.65 to 1.1 for eight in ten. About a quarter of those were measured as diffusivities, which we multiplied by our own heat capacities. For 19 oxide and nitride films the median was 0.8 too, but that range was 0.5 to 1.6, and it predicted the changes between one laboratory's films no better than assuming none. In–Zn and In–Ga–Zn oxides read 0.45 to 0.75, and no oxide of Hf or Zr could be checked. Other temperatures are nearly unchecked, and the cold values can be much lower still, as Si₃N₄'s was at 100 K.", "at_300_k_w_per_m_k": 0.83, "along_x_y_and_z_at_300_k_w_per_m_k": [0.804, 0.819, 0.867], "by_temperature_w_per_m_k": {"100 K": 0.436, "150 K": 0.59, "200 K": 0.699, "250 K": 0.776, "300 K": 0.83, "400 K": 0.897, "500 K": 0.933, "600 K": 0.955}}, "dielectric_response": {"method": "Perturbation theory in r²SCAN+rVV10 by our DFT code, on a shifted 2×2×2 mesh, with the ions' part from the harmonic modes at Γ. One soft mode can dominate that part in a cell.", "known_error": "These weren't themselves checked against measurements. In 356 oxide cells both constants were a median 2% above those of a method in VASP, whose static constant erred by about 25% against measured oxides. That one was 1.6 to 1.8 times too high for five of nine films with much La or Zr, and only 0.4 to 0.6 of the four highest measured constants, those of Nb₂O₅, SrTa₂O₆, LaLuO₃ and a bismuth borate.", "electronic_dielectric_constant": 4.37, "static_dielectric_constant": 16.5, "mean_born_charges_e": {"In": 3.31, "O": -2.1, "Sn": 4.14, "Zn": 2.3}}, "notes_on_the_results": {"remarks": ["1 of the 6 melts showed Bragg peaks at first, and ended amorphous only when cooled again, faster."]}, "run_times": ["r²SCAN+rVV10 relaxation, perturbation theory with a field and Allen–Feldman sums in our DFT code (101 atoms): 701 s on 16 vCPUs (AMD EPYC)."]}